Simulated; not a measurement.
{"material": "amorphous SiO₂/largely crystalline HfO₂ with an oxide layer of 75% Be and 25% Tb", "family": "dipole layers between amorphous silica and largely crystalline hafnia", "design": {"dopant": "Be", "codopant": "Tb", "share": 25}, "added_cations_1e14_per_cm2": {"Be": 5.44, "Tb": 1.81}, "method": "Learned potentials made this structure. NEP89 quenched the two films, and PET-MAD relaxed them, and then, with every mass set to 25 u, melted the middle of the stack at 5000 K, held it at 3200 K for 4.5 ps, cooled it to 1400 K in 9 ps and then to 100 K, and relaxed it. r²SCAN in our DFT code at 500 eV (PAW, Γ point, dipole correction) then relaxed it for up to 12 steps, towards 0.12 eV/Å. Atoms tagged 0 stayed where the potentials put them, and those tagged 2 moved as one body. The undoped stacks' and crystalline oxides' values were calculated beforehand in our DFT code, with the same PAW files. A threshold shift is the vacuum step of a blank, which is the same stack with a layer of HfO₂, less this stack's. The learned potential is poor for open 4f shells, so it melted Y in place of Tb, and only the DFT relaxation tells the two apart. There Tb is trivalent, with its 4f electrons held in the core, so their levels are left out of the gap.", "check_against_measurements": "This method missed its check: for six elements, differences between mean shifts were 0.32 V off, where 0.25 was allowed and predicting no change gives 0.44. That supports a large change's direction, and not its size. The other quantities are unchecked. No measured shift was compared for Be. No measured shift was compared for Tb.", "limits": "There is no silicon channel, gate metal or fixed charge, and the layer was put at the interface by hand. The potentials have no explicit long-range electrostatics. PET-MAD's energies favour large dipoles more than r²SCAN's do, so it probably exaggerates differences between layers. The slab's free faces can set its gap. The melt's height is fixed by an assumed volume for each oxide, which the added thickness mostly repeats.", "note": "This is one small glass. Its step scatters from glass to glass by 0.6 to 1.2 V, depending on the layer, so only the mean of many is a prediction. A state's shares are as our DFT code divides it among the atoms, and another division would give other shares.", "caution": "Some of these results are doubtful; see the notes after them.", "zero_of_the_shifts": "The blank only adds HfO₂ to HfO₂, which should shift nothing, yet its vacuum step lies 0.26 ± 0.05 V from that of the stack with no layer, for an unknown cause. So the zero of these shifts is unsure by about that much, and those from the blank were mostly more negative than the measured ones. This layer's mean shift is negative from the blank and positive from the stack with no layer, so the calculation doesn't show which way it moves a threshold.", "threshold_shift_of_all_cells_V": {"mean": -0.131, "standard_error": 0.073, "cells": 128, "mean_from_the_stack_with_no_layer": 0.133}, "r2SCAN": {"vacuum_step_hafnia_less_silica_eV": -2.585, "slab_gap_eV": 3.701, "highest_filled_state_shares": {"O": 0.94, "Si": 0.03, "Hf": 0.0, "Be": 0.01, "Tb": 0.02}, "lowest_empty_state_shares": {"O": 0.4, "Si": 0.0, "Hf": 0.59, "Be": 0.0, "Tb": 0.0}, "threshold_shift_V": 1.818, "largest_force_left_eV_per_angstrom": 1.024, "dopants": {"Be": {"effective_coordination_number": 3.07, "oxygen_bond_angstrom": 1.565, "share_of_its_oxygens_on_Si": 0.39, "share_of_its_oxygens_on_Hf": 0.67}, "Tb": {"effective_coordination_number": 6.14, "oxygen_bond_angstrom": 2.315, "share_of_its_oxygens_on_Si": 0.5, "share_of_its_oxygens_on_Hf": 0.71}}, "Si_O_Si_bridges": 39, "oxygens_on_one_Si": 18, "O_O_bonds": 0}, "structure_from_the_learned_potentials": {"cell_angstrom": [10.5, 10.5, 28.0], "elements": "O Si Si O O Si Si O O Si O O O O O O Si Si O O O O O Si O O O O O Si O O Si Si Si O O O O O Si O Si O O Si O Si O O O O O O Si Si Si O Si O Si O O O O O Si Si Si O O O O O Hf O O O O O Hf O Hf O Hf O O O O Hf O O O O O Hf O Hf Hf O Hf O O Hf Hf O O O O Hf O O Hf O O Hf Hf O Hf Hf O Hf Hf O O O Hf O O O O Hf O Hf O O Hf Hf O O O O O O O O Be O Be Be Be O Be Tb O O O Be O O Tb", "tags": "10001001011011011111001100001111101001110010110010011001110010110010011122221221212122121122222112222121121211221221121211111121211221122211111111111111111111111", "positions_angstrom": [[1.685, 6.231, 10.527], [0.858, 0.258, 6.581], [0.683, 7.931, 6.234], [0.767, 7.976, 7.864], [2.252, 8.184, 14.746], [5.648, 7.048, 6.488], [1.409, 3.101, 6.647], [4.745, 5.582, 12.659], [6.904, 7.275, 5.436], [2.285, 3.315, 15.344], [2.232, 10.297, 12.858], [8.52, 2.298, 8.109], [6.187, 9.482, 9.474], [5.517, 0.405, 11.675], [2.857, 6.079, 7.953], [2.132, 1.858, 14.614], [4.8, 4.117, 13.447], [6.258, 9.53, 11.091], [9.548, 6.545, 11.246], [1.731, 9.013, 10.289], [10.346, 3.455, 6.388], [1.143, 9.414, 5.7], [1.212, 2.746, 10.808], [7.063, 9.954, 15.309], [4.306, 6.373, 5.832], [8.108, 4.556, 6.888], [7.948, 8.412, 7.52], [8.141, 2.042, 5.636], [10.376, 10.497, 11.725], [8.155, 2.869, 9.611], [8.894, 4.948, 14.713], [0.876, 7.92, 12.506], [5.41, 6.525, 11.46], [8.178, 8.204, 5.9], [9.126, 10.431, 10.668], [1.36, 10.481, 8.104], [1.685, 6.778, 5.706], [3.53, 1.746, 10.157], [7.867, 9.642, 11.391], [6.109, 4.227, 14.447], [8.206, 0.493, 6.19], [6.148, 6.028, 7.636], [10.32, 4.438, 14.014], [6.993, 0.261, 7.284], [4.512, 2.839, 12.522], [0.723, 8.246, 14.131], [1.627, 2.932, 8.234], [8.802, 3.104, 6.713], [9.797, 9.622, 9.426], [5.395, 8.51, 7.218], [6.852, 3.969, 9.139], [8.829, 4.016, 10.618], [4.362, 6.491, 10.206], [9.749, 0.4, 6.704], [2.838, 5.842, 6.359], [2.394, 2.824, 9.719], [8.393, 5.618, 10.609], [6.927, 5.911, 11.262], [6.639, 9.308, 7.953], [1.596, 1.596, 6.014], [0.596, 6.453, 11.694], [2.412, 4.269, 6.074], [10.235, 7.193, 14.74], [8.444, 1.455, 10.412], [9.667, 7.594, 5.71], [8.064, 9.692, 5.195], [3.008, 5.805, 9.583], [0.899, 9.18, 8.955], [7.376, 5.182, 8.205], [8.379, 6.092, 9.061], [0.535, 5.246, 12.793], [3.198, 4.242, 9.8], [4.646, 6.515, 20.994], [4.316, 8.264, 22.805], [3.167, 10.015, 22.379], [7.124, 4.765, 22.759], [3.31, 1.097, 18.832], [9.569, 8.268, 22.802], [7.167, 10.018, 20.799], [3.16, 8.378, 18.445], [0.503, 1.265, 21.272], [10.024, 2.308, 16.554], [5.76, 4.764, 21.28], [8.452, 1.569, 18.715], [3.17, 3.014, 22.376], [1.872, 4.77, 22.755], [9.319, 9.679, 17.565], [7.173, 6.509, 20.797], [6.001, 1.077, 19.116], [7.546, 9.952, 18.738], [4.643, 3.015, 20.986], [4.642, 10.018, 20.994], [9.894, 6.518, 20.989], [1.871, 1.265, 22.745], [9.568, 4.77, 22.805], [2.0, 10.084, 18.646], [1.737, 6.5, 16.694], [8.423, 6.515, 22.382], [5.758, 1.267, 21.284], [9.566, 1.261, 22.8], [8.421, 3.016, 22.387], [3.968, 9.888, 16.215], [1.918, 3.019, 20.793], [2.825, 3.297, 18.806], [2.542, 10.303, 14.899], [7.173, 3.015, 20.801], [3.465, 5.161, 18.563], [9.894, 3.019, 20.997], [0.667, 8.295, 19.067], [10.004, 0.361, 16.175], [9.888, 10.015, 20.984], [7.127, 8.265, 22.751], [7.822, 2.936, 14.728], [1.918, 10.012, 20.792], [1.922, 6.514, 20.792], [6.916, 2.988, 18.606], [7.758, 6.256, 18.773], [4.312, 1.269, 22.805], [8.548, 6.795, 15.692], [3.17, 6.514, 22.38], [0.903, 4.529, 19.046], [4.846, 8.473, 17.289], [1.938, 6.492, 18.555], [4.786, 2.933, 17.976], [6.159, 4.87, 19.112], [0.314, 9.8, 14.555], [0.509, 4.769, 21.278], [7.798, 8.52, 15.079], [1.874, 8.267, 22.749], [7.042, 3.242, 16.635], [8.45, 8.196, 19.275], [8.421, 10.014, 22.381], [7.124, 1.269, 22.76], [10.016, 2.876, 18.426], [5.933, 8.458, 19.048], [4.314, 4.761, 22.8], [0.507, 8.268, 21.274], [5.756, 8.266, 21.28], [1.046, 4.287, 15.043], [1.449, 10.449, 16.739], [0.705, 1.358, 19.146], [8.153, 0.713, 15.369], [8.624, 4.356, 18.705], [5.945, 10.302, 14.24], [2.302, 3.102, 16.936], [3.662, 4.081, 14.783], [4.467, 1.727, 11.344], [9.386, 6.861, 17.473], [9.72, 8.245, 18.318], [6.149, 0.819, 13.101], [2.764, 7.094, 15.784], [6.534, 9.787, 16.895], [1.356, 9.49, 11.707], [5.195, 4.829, 16.631], [5.652, 8.139, 11.729], [6.871, 6.355, 16.932], [4.277, 6.912, 16.188], [4.702, 1.45, 18.393], [7.043, 2.011, 13.302], [9.794, 2.928, 13.65], [0.918, 1.691, 12.533]]}, "structure_after_r2SCAN": {"cell_angstrom": [10.5, 10.5, 28.0], "elements": "O Si Si O O Si Si O O Si O O O O O O Si Si O O O O O Si O O O O O Si O O Si Si Si O O O O O Si O Si O O Si O Si O O O O O O Si Si Si O Si O Si O O O O O Si Si Si O O O O O Hf O O O O O Hf O Hf O Hf O O O O Hf O O O O O Hf O Hf Hf O Hf O O Hf Hf O O O O Hf O O Hf O O Hf Hf O Hf Hf O Hf Hf O O O Hf O O O O Hf O Hf O O Hf Hf O O O O O O O O Be O Be Be Be O Be Tb O O O Be O O Tb", "tags": "10001001011011011111001100001111101001110010110010011001110010110010011122221221212122121122222112222121121211221221121211111121211221122211111111111111111111111", "positions_angstrom": [[1.904, 6.141, 10.365], [0.858, 0.258, 6.581], [0.683, 7.931, 6.234], [0.767, 7.976, 7.864], [2.721, 8.089, 14.498], [5.648, 7.048, 6.488], [1.409, 3.101, 6.647], [4.896, 5.515, 12.57], [6.904, 7.275, 5.436], [2.68, 3.104, 15.071], [2.836, 10.046, 12.602], [8.52, 2.298, 8.109], [6.191, 9.419, 9.469], [5.501, 0.352, 11.568], [2.857, 6.079, 7.953], [2.649, 1.674, 14.268], [5.116, 4.034, 13.272], [6.288, 9.474, 11.064], [9.775, 6.464, 11.189], [1.999, 8.967, 10.081], [10.346, 3.455, 6.388], [1.143, 9.414, 5.7], [1.126, 3.084, 10.78], [7.37, 9.805, 14.926], [4.306, 6.373, 5.832], [8.108, 4.556, 6.888], [7.948, 8.412, 7.52], [8.141, 2.042, 5.636], [10.295, 10.725, 11.758], [8.126, 2.856, 9.597], [9.304, 4.876, 14.388], [1.366, 7.811, 12.264], [5.565, 6.483, 11.413], [8.178, 8.204, 5.9], [9.119, 10.484, 10.717], [1.36, 10.481, 8.104], [1.685, 6.778, 5.706], [3.142, 1.682, 10.475], [7.869, 9.617, 11.41], [6.511, 4.149, 14.121], [8.206, 0.493, 6.19], [6.148, 6.028, 7.636], [10.71, 4.275, 13.738], [6.993, 0.261, 7.284], [4.766, 2.785, 12.337], [1.199, 8.21, 13.87], [1.627, 2.932, 8.234], [8.802, 3.104, 6.713], [9.866, 9.587, 9.541], [5.395, 8.51, 7.218], [6.852, 3.969, 9.139], [8.858, 3.986, 10.581], [4.574, 6.39, 10.118], [9.749, 0.4, 6.704], [2.838, 5.842, 6.359], [2.309, 2.934, 9.739], [8.54, 5.604, 10.575], [7.118, 5.964, 11.297], [6.639, 9.308, 7.953], [1.596, 1.596, 6.014], [0.849, 6.349, 11.529], [2.412, 4.269, 6.074], [10.609, 7.263, 14.464], [8.283, 1.409, 10.341], [9.667, 7.594, 5.71], [8.064, 9.692, 5.195], [3.223, 5.71, 9.486], [0.899, 9.18, 8.955], [7.376, 5.182, 8.205], [8.417, 6.08, 9.041], [0.926, 5.222, 12.661], [3.425, 4.124, 9.661], [5.303, 6.223, 20.532], [4.973, 7.973, 22.343], [3.824, 9.723, 21.917], [7.782, 4.473, 22.297], [3.944, 0.84, 18.526], [10.226, 7.976, 22.34], [7.825, 9.727, 20.338], [3.796, 7.94, 18.176], [1.161, 0.974, 20.811], [10.493, 2.12, 16.056], [6.418, 4.473, 20.819], [9.096, 1.243, 18.154], [3.828, 2.723, 21.915], [2.53, 4.479, 22.293], [9.798, 9.308, 16.99], [7.83, 6.217, 20.336], [6.629, 0.807, 18.675], [8.17, 9.663, 18.288], [5.301, 2.723, 20.524], [5.299, 9.726, 20.533], [10.552, 6.227, 20.528], [2.528, 0.974, 22.283], [10.225, 4.479, 22.344], [2.755, 9.791, 18.085], [2.282, 6.235, 16.245], [9.081, 6.224, 21.92], [6.416, 0.976, 20.822], [10.223, 0.969, 22.339], [9.079, 2.724, 21.926], [4.285, 9.707, 16.361], [2.575, 2.727, 20.331], [3.446, 2.961, 18.405], [3.097, 10.186, 14.655], [7.831, 2.724, 20.339], [4.055, 4.848, 18.058], [10.551, 2.728, 20.535], [1.269, 8.011, 18.548], [10.398, 0.182, 15.733], [10.545, 9.724, 20.522], [7.784, 7.973, 22.289], [8.238, 2.791, 14.307], [2.575, 9.721, 20.33], [2.58, 6.223, 20.331], [7.56, 2.684, 18.14], [8.394, 5.976, 18.333], [4.97, 0.978, 22.343], [8.912, 6.705, 15.269], [3.827, 6.222, 21.918], [1.505, 4.283, 18.645], [5.427, 8.159, 16.986], [2.515, 6.198, 18.11], [5.34, 2.608, 17.495], [6.776, 4.566, 18.645], [0.86, 9.787, 14.15], [1.166, 4.478, 20.816], [7.982, 8.347, 14.555], [2.532, 7.976, 22.288], [7.591, 3.072, 16.213], [9.092, 7.918, 18.849], [9.079, 9.723, 21.919], [7.781, 0.978, 22.298], [10.711, 2.633, 17.926], [6.573, 8.149, 18.658], [4.972, 4.469, 22.338], [1.165, 7.977, 20.812], [6.413, 7.975, 20.819], [1.444, 4.05, 14.74], [1.865, 10.302, 16.352], [1.348, 1.125, 18.698], [8.516, 0.499, 14.947], [9.249, 4.047, 18.261], [6.045, 10.273, 14.115], [2.596, 2.774, 16.649], [4.073, 3.906, 14.651], [4.461, 1.632, 11.309], [9.9, 6.562, 16.995], [10.307, 7.954, 17.824], [6.264, 0.76, 12.908], [3.297, 6.897, 15.379], [6.977, 9.587, 16.537], [2.297, 9.046, 11.565], [5.721, 4.634, 16.362], [5.671, 8.1, 11.724], [7.328, 6.278, 16.603], [4.805, 6.754, 15.736], [5.306, 1.141, 17.959], [7.249, 1.85, 13.037], [10.137, 2.816, 13.323], [1.355, 1.504, 12.152]]}, "notes_on_the_results": {"known_limit": "Where our DFT code holds a lanthanide's 4f shell in the core, it uses pslibrary's PAW files with an added f projector. That projector was set by agreement with VASP, so a repeat in VASP isn't wholly independent. "}, "run_times": ["melt and quench of 2 cells with the learned potential PET-MAD, 64 runs (161 atoms): 2,638 to 6,477 s each on 4 vCPUs (AMD EPYC, Intel Xeon).", "r²SCAN relaxation in our DFT code, 128 runs (161 atoms): 132 to 972 s each on 16 vCPUs (AMD EPYC, Intel Xeon).", "HSE06 single point in our DFT code, 4 runs (161 atoms): 801 to 875 s each on 16 vCPUs (AMD EPYC, Intel Xeon)."]}